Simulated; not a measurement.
{"film": "Rh", "face": "Rh(211)", "precursor": "Rh(acac)(cod)", "co_reactants": ["N2H4"], "abbreviations": {"Hacac": "acetylacetone (enol), C5H8O2", "acac": "acetylacetonate, C5H7O2", "cod": "1,5-cyclooctadiene, C8H12"}, "about": "A calculated cycle of thermal atomic layer deposition (ALD), in growth on one face of the film itself, so it says nothing of nucleation on another material. Its values are calculated, and use a measurement only where they say so. The precursor and the process may never have been tried, and volatility wasn't calculated. * marks an adsorbed species, (g) a gas and (s) a solid. Formulas show which atoms are joined, and no multiple bonds.", "caveat": "In rev-vdW-DF2's tests of this slab with Cl, CO and an adatom, a finer k-mesh than the energies' moved an energy of adsorption by up to 0.02 eV (1.3%), a wider cell (where the site was the same) by 0.006 eV (0.4%), and more held layers by 0.03 eV (1.7%), where the percentages are of those energies' mean size. The clean slab has no moment in rev-vdW-DF2, but r²SCAN+rVV10 has a magnetic state that is 2 meV an atom lower, which isn't used.", "series": ["Thermal ALD on Rh(211) with N2H4, in which the metal's precursor changes", "Thermal ALD on Rh(211) from Rh(acac)(cod), in which the co-reactant changes", "Thermal ALD from Rh(acac)(cod) and N2H4, in which the film or its face changes"], "conditions": "Rh(acac)(cod) at 10 Pa for 2 s, then N2H4 at 100 Pa for 10 s, each followed by 5 s in vacuum.", "method": {"slab": "The slab was cut from the crystal at rev-vdW-DF2's lattice (a = 3.811 Å), and is 8.4 Å thick, with its lowest 50% of atoms held. It has (111) terraces three atoms wide, between (100) steps.", "dft": "Plane-wave PAW DFT in our DFT code. Each adsorbed fragment and each step was calculated alone on a slab about 11 to 14 Å wide. Learned potentials proposed poses and paths, and rev-vdW-DF2 gave the structures and the adsorbates' harmonic vibrations. r²SCAN+rVV10, optB88-vdW and RPBE are single points on those. optB88-vdW is close kin to rev-vdW-DF2, so their agreement shows little. RPBE has no dispersion, and can leave a molecule unbound on those structures, which acts as a false barrier to its landing, so its kinetics means little for bulky precursors.", "network": "The steps were listed by rule: the loss of each ligand, the scissions of small fragments, chosen transfers of H and of ligands, and the ways to volatile products. A step outside that list may be faster. A metal complex or silane that any of our cycles doses is taken only in the pose in which it lands, even where a step makes it on the face. Some have a form that is lower by 0.2 to about 2 eV, so such a step can be far too slow. A larger ligand breaks down only by the one or two routes that a rough search with the learned potential PET-MAD found easiest, and takes H in one order. That choice matters: for one Ru precursor, adding other cycles' carbon fragments cut the growth 7 to 600 times, and the precursor's own deposition thousands of times.", "rates": "Harmonic transition-state theory, on the adsorbates' own modes less a saddle's lowest, with those under 50 cm⁻¹ raised to that, and ideal gases with their full entropy. There's no tunnelling, and equivalent paths count once. Diffusion and a molecule's landing in its adsorbed state are assumed to have no barrier. An atom joins or leaves a solid, with no barrier, as a bare adatom. On a flat face a lone one usually lies well above the solid, so the last ligand may leave more easily at a real step or island. A metal atom can also do so with one of the face's O, as at a kink, and in a further run with one halogen. Either can give etching, which may or may not be real. Where DFT's layers of a compound film's own elements, or of Al or Zn, gather into islands, atoms also pass straight between those and the solids, which can speed etching as well as growth, though a step's values are a lone adatom's. Other atoms first have to leave theirs.", "simulation": "Our own mean-field rate equations, with 15 sites a nm² and nothing fitted to measurements, ran from the clean face for up to 100 cycles. Residues can go on building up for thousands, so even a growth that isn't marked as still changing may later fall, or stop. By-products never return, one with a metal, Si or B but no C or H leaves no faster than its vapour pressure in that functional allows (where it isn't also a reactant, and the calculated solids and 100 Pa of O2 can make it up; RPBE's is often many powers of ten above the others', and can give false etching), and the face keeps its structure. In a cycle, residues stay on top and block the face, and a solid that their chemical potentials favour is only noted. The precursor was also run by itself, on the steps that all its cycles on this face share, and once more with its metal's carbides, nitrides, oxides and phosphides free to grow and one atomic layer of the film within reach. Any carbon of its own can also become graphite, with no barrier, in a third such run, and in no other. In those three its own O, and its N except on a nitride, are crowded as its other fragments are. No other solid has a surface of its own, so the model can miss the growth of an oxide that ends a real window. The cycles ended sooner only where they repeated exactly, or were very slow to integrate. Any others are marked as still changing if their deposit varied by over 5% plus 0.005 atoms a nm² in the last 30, unless they swing. A swing's mean can depend on the time steps. Bare foreign adatoms that are under 1e-20 a site name no solid, unless the face also holds islands of them, or bare carbon chains.", "crowding": "A fragment's binding weakens as in DFT's layers of it, or of one with the same two or more atoms other than H, and steeply beyond the densest, which a small cell can make too sharp for a large ligand. Any other, and NH3, is raised by the layer's spreading pressure times its van der Waals footprint, and if it's volatile by at most its binding. Any attraction in DFT's layers is left out, unless single atoms gather into islands. A gas with a calculated vapour pressure counts as volatile above 1e-4 Pa, a sharp switch that can itself start or stop the growth. Only this cycle's own layers lend their curves, so another cycle on this face may crowd the same fragment differently. A molecule that may lie on top of the layer takes almost no room, so one that evaporates slowly can pile up past a layer. A metal complex's saddle is raised as its reactants are, and any other by the mean of its two sides. There are no hydrogen bonds between unlike species, so NH3 and H2O are hindered too much. In 5678 of our rev-vdW-DF2 calculations of a fragment or a saddle in a layer of another, made after this rule was chosen, the mean rise was 0.52 eV, and 0.80 eV by this rule, whose mean error was 0.50 eV (77% of the rises' mean size). 40% of those layers were of O, CO, Cl or F, and 75% on pure metals. A full layer can jam, since a step's products need their whole size in it, which can give a false lack of growth. Growth can be very sensitive to those sizes: making one residue 7% smaller cut one cycle's a hundredfold, and giving fragments that differ only in H their own sizes, in place of one, moved some onsets by over 200 K, in several functionals alike. The model also assumes that H crowds only H, that bare metal atoms crowd only each other, that a co-reactant's own O, N, halogen, Si, B, Al or Zn species crowd only each other (but for O beside a halide or oxide precursor), and that all the rest crowd each other. In DFT's layers those groups do crowd each other. The assumption stands in for a real layer's defects and for reactions on top of it, so the groups' amounts can add up to more than a real face holds. One further run has a single group. Where a layer was calculated in two cells, and its lone fragment binds more strongly in the wider one than in the narrower, that gain is left out, as is any smaller repulsion."}, "checks_against_measurements": ["This model missed our pass mark against published processes (70% of each outcome right, and temperatures within 50 K, better than guessing their median and 75% in order). So did an earlier version, whose cases guided its changes. It ran at its own doses, on flat faces, and is fitted to no case, but wasn't built blind to any. Growth counted, self-limited or not, at any temperature that the paper tried, unless one foreign solid stayed favoured. The figures are rev-vdW-DF2's. Its new cases are too few for a pass. Of 6 processes that grew the metal, it grew it in 3, but all of those are just old cases with one more dose. In 6 that grew an oxide or a nitride, it grew no metal, but nothing else either. For 7 precursors, its temperatures of decomposition were a mean 219 K from the published ones (42% of the absolute temperature; +162 K with its sign), or 120 K (23%; +40 K) if their carbon can become graphite, against 85 K for guessing their median. Many of the published ones are only upper bounds, and one is disputed. On the old cases, which are no test of the changes, it grew the metal in 19 of the 24 that did (RPBE in 4, and rev-vdW-DF2 in 2 if every adsorbate crowds every other), and wrongly in 3 of the 11 that didn't. It was off by 78 K (16%; +58 K) in 18 lowest reported temperatures of growth, against 47 K for guessing, and by 267 K (50%; +255 K) in 8 of decomposition, or 126 K (24%; +37 K) with graphite, against 86 K. Temperatures outside 50 to 650 °C count as those ends, and without graphite 9 of the 15 precursors didn't decompose below 650 °C. Most of the processes that grew the metal burn the ligands of Ru, Rh or Ir, and none confirms the model's growth from a chloride, or of a silicide or an aluminide.", "Against the tabulated enthalpies of 26 whole reactions of 12 precursors (halides, carbonyls and RuO₄), for each molecule of precursor, the mean absolute error was 1.57 eV (47% of the mean size) in rev-vdW-DF2, 1.59 (47%) in r²SCAN+rVV10, 1.94 (57%) in optB88-vdW and 1.76 (52%) in RPBE. Every one was too far uphill in every method, so the methods' spread doesn't show this error. VASP repeated three of them in all but RPBE, and was a further 0.05 to 0.36 eV uphill (2% to 13% of the error). In rev-vdW-DF2, 93 differences between them of over 0.3 eV (5.1 on average) were 15% off, and 95% had the right sign. So rev-vdW-DF2 missed our pass mark (0.5 eV and 15%). For 3 that burn two precursors' ligands, the mean absolute error was 5.53 eV (8.9% of the mean size) in rev-vdW-DF2, 4.46 (7.1%) in r²SCAN+rVV10, 5.67 (9.1%) in optB88-vdW and 4.88 (7.8%) in RPBE. So rev-vdW-DF2 missed our pass mark (the same).", "Against 15 barriers of small molecules on Ru, Rh, Ir and NiAl, derived from measurements (three are those of functionals that match molecular beams, one of them RPBE), the mean absolute error was 0.41 eV (46% of the mean size) in rev-vdW-DF2, 0.50 (55%) in r²SCAN+rVV10, 0.35 (39%) in optB88-vdW and 0.16 (18%) in RPBE. On average rev-vdW-DF2 put the 7 from the gas 0.56 eV (77%) too low, the 5 splittings on the surface 0.29 eV (31%) too low and the 3 recombinations 0.28 eV (22%) too high. In rev-vdW-DF2, 29 differences between them of over 0.2 eV (0.87 on average) were 58% off, and 86% had the right sign. So rev-vdW-DF2 missed our pass mark (0.2 eV and 25%, with differences under 50% off and 85% right in sign). RPBE met it. Trends between faces are barely tested. No measured case had a halogen, a precursor or a large ligand, or was on Mo or a silicide.", "Against 9 binding energies of H, O and small molecules on Ru, Rh and Ir, derived from measurements, the mean absolute error was 0.33 eV (29% of the mean size) in rev-vdW-DF2, 0.49 (43%) in r²SCAN+rVV10, 0.33 (29%) in optB88-vdW and 0.29 (25%) in RPBE. In rev-vdW-DF2, all of them were too strong. RPBE's error is mostly that of NH₃ and two alkanes, which it binds too weakly or not at all. In rev-vdW-DF2, 7 differences between them of over 0.2 eV (0.61 on average) were 25% off, and 100% had the right sign. So rev-vdW-DF2 missed our pass mark (0.2 eV and 25%, with differences under 50% off and 85% right in sign). Trends between faces are barely tested. No measured case had a halogen, a precursor or a large ligand, or was on Mo or a compound."], "this_network": {"fragments": 113, "steps": {"with a saddle": 156, "with no saddle on their lowest proposed path": 1, "with an estimated top": 1}, "layers": 18}, "how_steps_are_given": "Each functional's list is the reaction energy and the barrier (electronic, in eV), and log10 of the rate constant per second at 200, 300 and 400 °C. All are for the bare face, and count from reactants that lie apart, so crowding changes them. A rate is the constant times each reactant's coverage, and a landing's is for one site at its dose's pressure. The bonds and the prefactor are rev-vdW-DF2's, and the prefactor goes with the electronic barrier at 300 °C. The lists of fastest steps rank only scissions, chosen transfers and desorption, and not additions or most other reverse steps, which may be faster.", "cycle": {"simulation": "rev-vdW-DF2's at 375 °C", "outcome": "self-limited growth", "its last cycle's balance for each Rh atom, to two figures, without traces but with side reactions, which an endless supply of gas can make huge": "Rh(acac)(cod)(g) + 1.5e+07 N2H4(g) → Rh(s) + 0.39 NHNH(g) + 10 HCN(g) + 2 CO(g) + 2.9e+07 H2(g) + 1.4e+07 N2(g) + 0.54 CH4(g) + 410000 NH3(g)", "route": "One closed route along that cycle's net flows, for one unit of Rh. Others run beside it, so its net reaction needn't be the balance.", "net": {"reaction": "Rh(acac)(cod)(g) + 11/2 N2H4(g) → Rh(s) + 11 HCN(g) + 2 CO(g) + 15 H2(g)", "electronic energy, and free energy at 200, 300 and 400 °C with each gas at 1 bar, in eV": {"rev-vdW-DF2": [16.85, -1.94, -4.99, -8.07], "r²SCAN+rVV10": [19.15, 0.37, -2.68, -5.77], "optB88-vdW": [15.64, -3.14, -6.19, -9.28], "RPBE": [13.91, -4.88, -7.92, -11.01]}, "agreement": "The functionals agree on the sign at 300 °C, where they differ by up to 5.24 eV, or 96% of its mean size.", "by_other_methods": {"about": "Enthalpy at 298 K, partly from measurement. The gases and the solid's free atoms are in each method, in Gaussians, with rev-vdW-DF2's vibrations. The atoms condense by their elements' measured enthalpies of sublimation (CRC Handbook, 2000), and a compound forms from its elements in rev-vdW-DF2. It has no spin–orbit coupling, whose lowering of a heavy atom would put deposition further downhill. No rate or simulation uses it. Against the tabulated enthalpies of 12 reductions of gaseous halides and oxides by H₂, the mean absolute error was 0.46 eV (20% of the mean size) in ωB97M-V, 0.55 (23%) in ωB97M(2) and 0.35 (15%) in CCSD(T). So ωB97M-V missed our pass mark (0.5 eV and 15%). On the 26 reactions by which the slabs' methods were checked, the mean absolute error was 0.72 eV (21% of the mean size) in ωB97M-V, 0.85 (25%) in ωB97M(2) and 0.32 (9.4%) in CCSD(T). On the 3 that burn ligands, the mean absolute error was 1.68 eV (2.7% of the mean size) in ωB97M-V, 1.68 (2.7%) in ωB97M(2) and 0.32 (2.1%) in CCSD(T) (on the 1 that gave a value). No scored case had Rh or Ir.", "enthalpy_at_25_°C_eV": {"CCSD(T)": 9.93, "ωB97M-V": 11.5, "ωB97M(2)": 10.84}}}, "doses": [{"dose": "Rh(acac)(cod)", "sum": "Rh(acac)(cod)(g) → Rh(s) + 2 CCHCC* + 2 CO(g) + 17/2 H2(g) + 3 C*", "steps": [{"step": "Rh(acac)(cod)(g) → Rh(acac)(cod)*", "rev-vdW-DF2": [-3.51, 0.0, 3.7, 3.6, 3.6], "r²SCAN+rVV10": [-4.26, 0.0, 3.7, 3.6, 3.6], "optB88-vdW": [-3.45, 0.0, 3.7, 3.6, 3.6], "RPBE": [-0.16, 0.0, -0.2, -0.6, -0.8]}, {"step": "Rh(acac)(cod)* → Rh(cyclo[CCH2CH2CHCHCH2CH2CH])(acac)* + H*", "rev-vdW-DF2": [-0.44, 0.27, 11.4, 11.8, 12.0], "r²SCAN+rVV10": [-0.45, 0.3, 11.1, 11.5, 11.8], "optB88-vdW": [-0.32, 0.26, 11.4, 11.8, 12.1], "RPBE": [-0.3, 0.28, 11.3, 11.7, 12.0], "bonds_at_the_saddle": "C–H 1.59 Å", "log10_prefactor": 14.1}, {"step": "Rh(cyclo[CCH2CH2CHCHCH2CH2CH])(acac)* → Rh(acac)* + cyclo[CCH2CH2CHCHCH2CH2CH]*", "rev-vdW-DF2": [-0.37, 0.07, 11.8, 11.9, 12.0], "r²SCAN+rVV10": [-0.42, 0.08, 11.7, 11.9, 12.0], "optB88-vdW": [-0.36, 0.06, 11.9, 12.1, 12.1], "RPBE": [-0.62, 0.04, 12.2, 12.3, 12.3], "bonds_at_the_saddle": "Rh–C 2.47 Å", "log10_prefactor": 12.6}, {"step": "cyclo[CCH2CH2CHCHCH2CH2CH]* → cyclo[CCH2CH2CHCHCHCH2CH]* + H*", "rev-vdW-DF2": [-0.31, 0.43, 9.3, 10.0, 10.4], "r²SCAN+rVV10": [-0.32, 0.47, 9.0, 9.7, 10.2], "optB88-vdW": [-0.29, 0.49, 8.8, 9.5, 10.0], "RPBE": [-0.15, 0.58, 7.8, 8.7, 9.3], "bonds_at_the_saddle": "C–H 1.46 Å", "log10_prefactor": 13.8}, {"step": "cyclo[CCH2CH2CHCHCHCH2CH]* → cyclo[CCCH2CH2CHCHCHCH2]* + H*", "rev-vdW-DF2": [-0.58, 0.37, 10.1, 10.6, 11.0], "r²SCAN+rVV10": [-0.76, 0.28, 11.1, 11.4, 11.7], "optB88-vdW": [-0.51, 0.46, 9.1, 9.8, 10.3], "RPBE": [-0.33, 0.65, 7.1, 8.2, 8.9], "bonds_at_the_saddle": "C–H 1.50 Å", "log10_prefactor": 13.9}, {"step": "cyclo[CCCH2CH2CHCHCHCH2]* → cyclo[CCCH2CH2CCHCHCH2]* + H*", "rev-vdW-DF2": [0.28, 0.83, 6.3, 7.5, 8.3], "r²SCAN+rVV10": [0.26, 0.84, 6.2, 7.5, 8.3], "optB88-vdW": [0.42, 0.99, 4.6, 6.1, 7.2], "RPBE": [0.66, 1.23, 2.1, 4.0, 5.4], "bonds_at_the_saddle": "C–H 1.62 Å", "log10_prefactor": 14.8}, {"step": "cyclo[CCCH2CH2CCHCHCH2]* → cyclo[CCCH2CHCCHCHCH2]* + H*", "rev-vdW-DF2": [-0.13, 0.61, 7.7, 8.7, 9.3], "r²SCAN+rVV10": [-0.19, 0.63, 7.5, 8.5, 9.2], "optB88-vdW": [-0.06, 0.69, 6.9, 8.0, 8.8], "RPBE": [-0.01, 0.71, 6.7, 7.8, 8.6], "bonds_at_the_saddle": "C–H 1.59 Å", "log10_prefactor": 14.1}, {"step": "Rh(acac)* → Rh(CH3C(O)CHC(CH2)O)* + H*", "rev-vdW-DF2": [-0.56, 0.42, 9.5, 10.0, 10.4], "r²SCAN+rVV10": [-0.66, 0.42, 9.6, 10.1, 10.5], "optB88-vdW": [-0.5, 0.51, 8.6, 9.3, 9.8], "RPBE": [-0.29, 0.55, 8.2, 9.0, 9.5], "bonds_at_the_saddle": "C–H 1.44 Å", "log10_prefactor": 13.8}, {"step": "Rh(CH3C(O)CHC(CH2)O)* → Rh* + CH3C(O)CHC(CH2)O*", "rev-vdW-DF2": [0.36, 1.07, 2.0, 4.0, 5.3], "r²SCAN+rVV10": [0.38, 1.02, 2.5, 4.3, 5.7], "optB88-vdW": [0.37, 1.06, 2.1, 4.0, 5.4], "RPBE": [0.27, 1.01, 2.6, 4.5, 5.8], "bonds_at_the_saddle": "Rh–O 3.00 Å", "log10_prefactor": 13.3}, {"step": "cyclo[CCCH2CHCCHCHCH2]* → cyclo[CCCH2CHCCCHCH2]* + H*", "rev-vdW-DF2": [-0.33, 0.27, 10.9, 11.3, 11.6], "r²SCAN+rVV10": [-0.38, 0.26, 11.0, 11.4, 11.6], "optB88-vdW": [-0.3, 0.31, 10.5, 11.0, 11.3], "RPBE": [-0.32, 0.29, 10.7, 11.1, 11.4], "bonds_at_the_saddle": "C–H 1.58 Å", "log10_prefactor": 13.7}, {"step": "cyclo[CCCH2CHCCCHCH2]* → CCHCH2CCCH2CHC*", "rev-vdW-DF2": [-0.37, 0.92, 4.0, 5.6, 6.8], "r²SCAN+rVV10": [-0.47, 0.91, 4.1, 5.7, 6.9], "optB88-vdW": [-0.29, 0.95, 3.6, 5.4, 6.6], "RPBE": [-0.28, 0.92, 3.9, 5.6, 6.8], "bonds_at_the_saddle": "C–C 1.94 Å", "log10_prefactor": 13.7}, {"step": "CH3C(O)CHC(CH2)O* → CH2C(O)CHC(CH2)O* + H*", "rev-vdW-DF2": [-0.23, 0.53, 8.3, 9.0, 9.6], "r²SCAN+rVV10": [-0.37, 0.48, 8.8, 9.4, 9.9], "optB88-vdW": [-0.19, 0.59, 7.7, 8.5, 9.2], "RPBE": [0.18, 0.84, 5.0, 6.4, 7.3], "bonds_at_the_saddle": "C–H 1.42 Å", "log10_prefactor": 13.7}, {"step": "CH2C(O)CHC(CH2)O* → CH2C(O)CHC(CH)O* + H*", "rev-vdW-DF2": [-0.08, 0.58, 8.1, 9.0, 9.6], "r²SCAN+rVV10": [-0.18, 0.55, 8.4, 9.3, 9.8], "optB88-vdW": [0.03, 0.69, 6.9, 8.0, 8.8], "RPBE": [0.11, 0.78, 6.0, 7.3, 8.1], "bonds_at_the_saddle": "C–H 1.61 Å", "log10_prefactor": 14.1}, {"step": "CCHCH2CCCH2CHC* → CCHCH2CCCHCHC* + H*", "rev-vdW-DF2": [-0.51, 0.56, 8.4, 9.3, 9.9], "r²SCAN+rVV10": [-0.62, 0.53, 8.8, 9.6, 10.1], "optB88-vdW": [-0.47, 0.63, 7.6, 8.6, 9.3], "RPBE": [-0.52, 0.56, 8.4, 9.3, 9.9], "bonds_at_the_saddle": "C–H 1.52 Å", "log10_prefactor": 14.2}, {"step": "CH2C(O)CHC(CH)O* → CH2C(O)CHC(C)O* + H*", "rev-vdW-DF2": [-0.25, 0.59, 8.3, 9.2, 9.8], "r²SCAN+rVV10": [-0.29, 0.62, 8.0, 9.0, 9.6], "optB88-vdW": [-0.18, 0.69, 7.2, 8.3, 9.1], "RPBE": [-0.32, 0.57, 8.6, 9.4, 10.0], "bonds_at_the_saddle": "C–H 1.46 Å", "log10_prefactor": 14.4}, {"step": "CCHCH2CCCHCHC* → CCH2CHC* + CCHCHC*", "rev-vdW-DF2": [-0.07, 1.6, -3.7, -0.7, 1.4], "r²SCAN+rVV10": [-0.24, 1.55, -3.2, -0.3, 1.7], "optB88-vdW": [0.0, 1.69, -4.6, -1.5, 0.7], "RPBE": [-0.09, 1.65, -4.2, -1.1, 1.0], "bonds_at_the_saddle": "C–C 1.97 Å", "log10_prefactor": 13.4}, {"step": "CH2C(O)CHC(C)O* → CHC(O)CHC(C)O* + H*", "rev-vdW-DF2": [0.17, 0.86, 5.3, 6.6, 7.6], "r²SCAN+rVV10": [0.09, 0.85, 5.4, 6.7, 7.7], "optB88-vdW": [0.29, 0.99, 4.0, 5.6, 6.7], "RPBE": [0.39, 1.09, 2.9, 4.7, 6.0], "bonds_at_the_saddle": "C–H 1.61 Å", "log10_prefactor": 14.2}, {"step": "CHC(O)CHC(C)O* → CC(O)CHC(C)O* + H*", "rev-vdW-DF2": [-0.59, 0.54, 9.0, 9.8, 10.4], "r²SCAN+rVV10": [-0.66, 0.52, 9.1, 9.9, 10.4], "optB88-vdW": [-0.49, 0.62, 8.1, 9.0, 9.7], "RPBE": [-0.63, 0.51, 9.3, 10.0, 10.6], "bonds_at_the_saddle": "C–H 1.53 Å", "log10_prefactor": 14.5}, {"step": "CC(O)CHC(C)O* → CHC(C)O* + CCO*", "rev-vdW-DF2": [0.15, 1.38, 0.2, 2.7, 4.5], "r²SCAN+rVV10": [0.2, 1.6, -2.2, 0.8, 2.8], "optB88-vdW": [0.11, 1.29, 1.1, 3.5, 5.1], "RPBE": [-0.28, 1.0, 4.3, 6.1, 7.3], "bonds_at_the_saddle": "C–C 1.95 Å", "log10_prefactor": 14.8}, {"step": "CCH2CHC* → CCHCHC* + H*", "rev-vdW-DF2": [-0.33, 0.63, 8.0, 8.9, 9.6], "r²SCAN+rVV10": [-0.41, 0.62, 8.1, 9.0, 9.6], "optB88-vdW": [-0.25, 0.74, 6.9, 8.0, 8.7], "RPBE": [-0.19, 0.75, 6.7, 7.8, 8.6], "bonds_at_the_saddle": "C–H 1.41 Å", "log10_prefactor": 14.4}, {"step": "CHC(C)O* → CCO* + CH*", "rev-vdW-DF2": [-0.44, 0.91, 4.3, 5.9, 7.1], "r²SCAN+rVV10": [-0.55, 0.96, 3.8, 5.5, 6.7], "optB88-vdW": [-0.31, 1.03, 3.0, 4.9, 6.2], "RPBE": [-0.28, 1.11, 2.2, 4.2, 5.6], "bonds_at_the_saddle": "C–C 1.88 Å", "log10_prefactor": 13.9}, {"step": "CCHCHC* → CCHCC* + H*", "times": "2", "rev-vdW-DF2": [0.57, 1.16, 3.1, 5.0, 6.3], "r²SCAN+rVV10": [0.58, 1.22, 2.5, 4.5, 5.9], "optB88-vdW": [0.7, 1.3, 1.6, 3.7, 5.2], "RPBE": [0.71, 1.31, 1.5, 3.6, 5.2], "bonds_at_the_saddle": "C–H 1.64 Å", "log10_prefactor": 15.2}, {"step": "CCO* → CO* + C*", "times": "2", "rev-vdW-DF2": [-0.96, 0.45, 8.7, 9.5, 10.1], "r²SCAN+rVV10": [-1.08, 0.47, 8.5, 9.4, 10.0], "optB88-vdW": [-0.93, 0.45, 8.7, 9.5, 10.1], "RPBE": [-1.0, 0.44, 8.8, 9.6, 10.2], "bonds_at_the_saddle": "C–C 1.90 Å", "log10_prefactor": 13.5}, {"step": "CO* → CO(g)", "times": "2", "rev-vdW-DF2": [2.17, 2.17, -6.7, -2.8, -0.1], "r²SCAN+rVV10": [2.37, 2.37, -8.8, -4.5, -1.6], "optB88-vdW": [2.11, 2.11, -6.1, -2.3, 0.3], "RPBE": [1.76, 1.76, -2.3, 0.9, 3.0], "log10_prefactor": 16.3}, {"step": "CH* → C* + H*", "rev-vdW-DF2": [-0.16, 0.72, 6.8, 7.9, 8.7], "r²SCAN+rVV10": [-0.24, 0.72, 6.8, 7.9, 8.7], "optB88-vdW": [-0.09, 0.81, 5.8, 7.1, 8.0], "RPBE": [-0.11, 0.77, 6.2, 7.5, 8.3], "bonds_at_the_saddle": "C–H 1.37 Å", "log10_prefactor": 14.2}, {"step": "2 H* → H2*, with no saddle by assumption", "times": "17/2", "note": "Many starts of H2* fell apart as they relaxed on the learned potential PET-MAD, so the simulation lets it split and rejoin with no saddle, beside any path that has one. DFT didn't test that.", "reaction_energy_eV": {"rev-vdW-DF2": 0.54, "r²SCAN+rVV10": 0.6, "optB88-vdW": 0.52, "RPBE": 0.48}}, {"step": "H2* → H2(g)", "times": "17/2", "rev-vdW-DF2": [0.59, 0.59, 8.3, 9.3, 10.0], "r²SCAN+rVV10": [0.75, 0.75, 6.5, 7.8, 8.7], "optB88-vdW": [0.52, 0.52, 9.0, 9.8, 10.4], "RPBE": [0.38, 0.38, 10.5, 11.1, 11.5], "log10_prefactor": 14.4}, {"step": "Rh* → Rh(s)", "reaction_energy_eV": {"rev-vdW-DF2": -0.4, "r²SCAN+rVV10": -0.39, "optB88-vdW": -0.38, "RPBE": -0.34}}]}, {"dose": "N2H4", "sum": "2 CCHCC* + 11/2 N2H4(g) + 3 C* → 11 HCN(g) + 13/2 H2(g)", "steps": [{"step": "CCHCC* → CCHC* + C*", "times": "2", "rev-vdW-DF2": [-0.58, 0.91, 3.8, 5.4, 6.6], "r²SCAN+rVV10": [-0.74, 0.92, 3.6, 5.3, 6.5], "optB88-vdW": [-0.57, 0.94, 3.4, 5.2, 6.4], "RPBE": [-0.64, 0.88, 4.0, 5.7, 6.8], "bonds_at_the_saddle": "C–C 1.96 Å", "log10_prefactor": 13.4}, {"step": "N2H4(g) → N2H4*", "times": "11/2", "rev-vdW-DF2": [-1.78, 0.0, 5.2, 5.1, 5.1], "r²SCAN+rVV10": [-1.97, 0.0, 5.2, 5.1, 5.1], "optB88-vdW": [-1.76, 0.0, 5.2, 5.1, 5.1], "RPBE": [-0.93, 0.0, 5.2, 5.1, 5.1]}, {"step": "CCHC* → CHC* + C*", "times": "2", "rev-vdW-DF2": [-0.89, 1.06, 2.3, 4.2, 5.6], "r²SCAN+rVV10": [-1.07, 1.0, 3.0, 4.8, 6.0], "optB88-vdW": [-0.8, 1.21, 0.8, 2.9, 4.5], "RPBE": [-0.83, 1.16, 1.3, 3.4, 4.9], "bonds_at_the_saddle": "C–C 1.80 Å", "log10_prefactor": 13.6}, {"step": "N2H4* → NH2NH* + H*", "times": "11/2", "rev-vdW-DF2": [-0.37, 0.73, 7.5, 8.5, 9.2], "r²SCAN+rVV10": [-0.46, 0.77, 7.1, 8.1, 8.9], "optB88-vdW": [-0.33, 0.77, 7.0, 8.1, 8.8], "RPBE": [-0.22, 0.85, 6.2, 7.4, 8.3], "bonds_at_the_saddle": "N–H 1.61 Å", "log10_prefactor": 14.9}, {"step": "NH2NH* → NHNH* + H*", "times": "11/2", "rev-vdW-DF2": [-0.28, 0.96, 5.4, 6.8, 7.8], "r²SCAN+rVV10": [-0.41, 0.97, 5.2, 6.7, 7.7], "optB88-vdW": [-0.2, 1.04, 4.5, 6.1, 7.2], "RPBE": [0.01, 1.18, 3.0, 4.8, 6.1], "bonds_at_the_saddle": "N–H 1.51 Å", "log10_prefactor": 15.2}, {"step": "NHNH* → 2 NH*", "times": "11/2", "rev-vdW-DF2": [-1.07, 0.79, 5.8, 7.1, 8.1], "r²SCAN+rVV10": [-1.07, 0.83, 5.3, 6.8, 7.8], "optB88-vdW": [-1.1, 0.77, 6.0, 7.3, 8.2], "RPBE": [-1.23, 0.77, 5.9, 7.3, 8.2], "bonds_at_the_saddle": "N–N 1.83 Å", "log10_prefactor": 14.0}, {"step": "CHC* → CH* + C*", "times": "2", "rev-vdW-DF2": [-0.02, 1.45, -1.7, 0.9, 2.8], "r²SCAN+rVV10": [-0.16, 1.52, -2.4, 0.3, 2.3], "optB88-vdW": [0.11, 1.52, -2.4, 0.3, 2.3], "RPBE": [0.09, 1.49, -2.1, 0.6, 2.5], "bonds_at_the_saddle": "C–C 1.91 Å", "log10_prefactor": 13.7}, {"step": "CH* → C* + H*", "times": "2", "values": "as above"}, {"step": "NH* → H* + N*", "times": "11", "rev-vdW-DF2": [-0.13, 1.06, 3.4, 5.1, 6.4], "r²SCAN+rVV10": [-0.22, 1.08, 3.2, 5.0, 6.2], "optB88-vdW": [-0.1, 1.11, 2.9, 4.7, 6.0], "RPBE": [-0.1, 1.09, 3.1, 4.9, 6.2], "bonds_at_the_saddle": "N–H 1.46 Å", "log10_prefactor": 14.5}, {"step": "C* + N* → CN*", "times": "11", "rev-vdW-DF2": [0.06, 1.67, -4.6, -1.5, 0.7], "r²SCAN+rVV10": [0.15, 1.82, -6.3, -2.9, -0.5], "optB88-vdW": [-0.04, 1.57, -3.6, -0.7, 1.4], "RPBE": [0.02, 1.58, -3.7, -0.8, 1.3], "bonds_at_the_saddle": "C–N 2.11 Å", "log10_prefactor": 13.1}, {"step": "CN* + H* → HCN*", "times": "11", "rev-vdW-DF2": [0.35, 0.72, 5.3, 6.7, 7.6], "r²SCAN+rVV10": [0.43, 0.78, 4.8, 6.2, 7.3], "optB88-vdW": [0.33, 0.75, 5.1, 6.5, 7.5], "RPBE": [0.38, 0.72, 5.3, 6.7, 7.6], "bonds_at_the_saddle": "C–H 1.49 Å", "log10_prefactor": 13.1}, {"step": "HCN* → HCN(g)", "times": "11", "rev-vdW-DF2": [2.24, 2.24, -6.2, -2.2, 0.7], "r²SCAN+rVV10": [2.55, 2.55, -9.5, -4.9, -1.6], "optB88-vdW": [2.06, 2.06, -4.3, -0.6, 2.0], "RPBE": [1.31, 1.31, 3.6, 6.0, 7.6], "log10_prefactor": 17.5}, {"step": "2 H* → H2*", "times": "13/2", "rev-vdW-DF2": [0.54, 0.55, 7.6, 8.7, 9.6], "r²SCAN+rVV10": [0.6, 0.6, 6.9, 8.2, 9.1], "optB88-vdW": [0.52, 0.55, 7.7, 8.9, 9.6], "RPBE": [0.48, 0.5, 8.2, 9.3, 10.0], "bonds_at_the_saddle": "H–H 1.06 Å", "log10_prefactor": 13.5}, {"step": "H2* → H2(g)", "times": "13/2", "values": "as above"}]}]}, "competing_reactions": {"fastest_steps_of_each_reactant_and_ligand": {"Rh(acac)(cod)*": [{"step": "Rh(acac)(cod)* → Rh(cyclo[CCH2CH2CHCHCH2CH2CH])(acac)* + H*", "values": "as above"}, {"step": "Rh(acac)(cod)* → Rh(cyclo[CH2CH2CHCHCH2CHCHCH])(acac)* + H*", "rev-vdW-DF2": [-0.77, 0.4, 10.0, 10.5, 10.9], "r²SCAN+rVV10": [-0.81, 0.38, 10.2, 10.7, 11.1], "optB88-vdW": [-0.8, 0.51, 8.9, 9.6, 10.2], "RPBE": [-0.84, 0.5, 8.9, 9.7, 10.2], "bonds_at_the_saddle": "C–H 1.46 Å", "log10_prefactor": 14.1}, {"step": "Rh(acac)(cod)* → Rh(cod)* + acac*", "rev-vdW-DF2": [-0.76, 0.23, 9.9, 10.3, 10.6], "r²SCAN+rVV10": [-0.7, 0.29, 9.2, 9.7, 10.1], "optB88-vdW": [-0.8, 0.22, 10.0, 10.4, 10.7], "RPBE": [-1.26, 0.25, 9.7, 10.1, 10.5], "bonds_at_the_saddle": "Rh–O 3.16 Å", "log10_prefactor": 12.3}, {"step": "Rh(acac)(cod)* → Rh(acac)(cod)(g)", "rev-vdW-DF2": [3.51, 3.51, -18.9, -12.2, -7.6], "r²SCAN+rVV10": [4.26, 4.26, -26.8, -18.8, -13.2], "optB88-vdW": [3.45, 3.45, -18.3, -11.7, -7.2], "RPBE": [0.16, 0.16, 13.0, 13.1, 13.1], "log10_prefactor": 18.6}], "N2H4*": [{"step": "N2H4* → 2 NH2*", "rev-vdW-DF2": [-2.1, 0.36, 10.5, 11.0, 11.4], "r²SCAN+rVV10": [-2.23, 0.46, 9.5, 10.2, 10.7], "optB88-vdW": [-2.12, 0.32, 10.9, 11.4, 11.7], "RPBE": [-2.12, 0.26, 11.5, 11.9, 12.1], "bonds_at_the_saddle": "N–N 1.89 Å", "log10_prefactor": 14.2}, {"step": "N2H4* → NH2NH* + H*", "values": "as above"}, {"step": "acac* + N2H4* → Hacac* + NH2NH*", "rev-vdW-DF2": [-0.12, 0.41, 7.8, 8.4, 8.8], "r²SCAN+rVV10": [-0.12, 0.45, 7.5, 8.1, 8.6], "optB88-vdW": [-0.06, 0.44, 7.6, 8.2, 8.7], "RPBE": [0.0, 0.63, 5.6, 6.5, 7.2], "bonds_at_the_saddle": "N–H 1.56 Å, O–H 1.07 Å", "log10_prefactor": 12.0}, {"step": "N2H4* → N2H4(g)", "rev-vdW-DF2": [1.78, 1.78, -1.3, 1.8, 4.0], "r²SCAN+rVV10": [1.97, 1.97, -3.3, 0.2, 2.6], "optB88-vdW": [1.76, 1.76, -1.0, 2.1, 4.2], "RPBE": [0.93, 0.93, 7.8, 9.3, 10.4], "log10_prefactor": 17.5}], "acac*": [{"step": "acac* → CH3C(O)CHC(CH2)O* + H*", "rev-vdW-DF2": [-0.22, 0.56, 7.7, 8.5, 9.0], "r²SCAN+rVV10": [-0.31, 0.52, 8.1, 8.8, 9.3], "optB88-vdW": [-0.15, 0.68, 6.4, 7.4, 8.2], "RPBE": [0.04, 0.82, 4.9, 6.2, 7.1], "bonds_at_the_saddle": "C–H 1.45 Å", "log10_prefactor": 13.4}, {"step": "acac* + N2H4* → Hacac* + NH2NH*", "values": "as above"}], "cod*": [{"step": "cod* → cyclo[CH2CH2CHCHCH2CHCHCH]* + H*", "rev-vdW-DF2": [-0.4, 0.34, 10.2, 10.6, 10.9], "r²SCAN+rVV10": [-0.5, 0.29, 10.7, 11.0, 11.2], "optB88-vdW": [-0.35, 0.43, 9.2, 9.8, 10.2], "RPBE": [-0.14, 0.59, 7.5, 8.4, 9.0], "bonds_at_the_saddle": "C–H 1.37 Å", "log10_prefactor": 13.6}, {"step": "cod* → cyclo[CCH2CH2CHCHCH2CH2CH]* + H*", "rev-vdW-DF2": [-0.22, 0.4, 9.7, 10.2, 10.6], "r²SCAN+rVV10": [-0.31, 0.39, 9.8, 10.3, 10.6], "optB88-vdW": [-0.05, 0.56, 8.0, 8.8, 9.4], "RPBE": [0.02, 0.67, 6.9, 7.8, 8.5], "bonds_at_the_saddle": "C–H 1.57 Å", "log10_prefactor": 13.8}, {"step": "cod* → cod(g)", "rev-vdW-DF2": [2.73, 2.73, -10.5, -5.5, -2.0], "r²SCAN+rVV10": [3.17, 3.17, -15.2, -9.4, -5.3], "optB88-vdW": [2.69, 2.69, -10.1, -5.2, -1.7], "RPBE": [0.95, 0.95, 8.3, 10.1, 11.2], "log10_prefactor": 18.5}]}, "the_precursor_alone": {"about": "One dose and purge of the precursor on the clean face at 400 °C, in rev-vdW-DF2's simulation.", "gases_given_off_less_taken_up_per_nm2": {"H2(g)": 12, "CO(g)": 2.9, "Rh(acac)(cod)(g)": -1.4}, "left_on_each_nm2": {"CCHCC*": 2.7, "CCHC*": 1.1, "C*": 0.86, "C2*": 0.26, "CCHCHC*": 0.12}, "one_of_its_routes": "Rh(acac)(cod)(g) → Rh(s) + 2 CCHCC* + 2 CO(g) + 17/2 H2(g) + 3 C*", "steps": [{"step": "Rh(acac)(cod)(g) → Rh(acac)(cod)*", "values": "as above"}, {"step": "Rh(acac)(cod)* → Rh(cyclo[CCH2CH2CHCHCH2CH2CH])(acac)* + H*", "values": "as above"}, {"step": "Rh(cyclo[CCH2CH2CHCHCH2CH2CH])(acac)* → Rh(acac)* + cyclo[CCH2CH2CHCHCH2CH2CH]*", "values": "as above"}, {"step": "cyclo[CCH2CH2CHCHCH2CH2CH]* → cyclo[CCH2CH2CHCHCHCH2CH]* + H*", "values": "as above"}, {"step": "cyclo[CCH2CH2CHCHCHCH2CH]* → cyclo[CCCH2CH2CHCHCHCH2]* + H*", "values": "as above"}, {"step": "cyclo[CCCH2CH2CHCHCHCH2]* → cyclo[CCCH2CH2CCHCHCH2]* + H*", "values": "as above"}, {"step": "cyclo[CCCH2CH2CCHCHCH2]* → cyclo[CCCH2CHCCHCHCH2]* + H*", "values": "as above"}, {"step": "Rh(acac)* → Rh(CH3C(O)CHC(CH2)O)* + H*", "values": "as above"}, {"step": "Rh(CH3C(O)CHC(CH2)O)* → Rh* + CH3C(O)CHC(CH2)O*", "values": "as above"}, {"step": "cyclo[CCCH2CHCCHCHCH2]* → cyclo[CCCH2CHCCCHCH2]* + H*", "values": "as above"}, {"step": "cyclo[CCCH2CHCCCHCH2]* → CCHCH2CCCH2CHC*", "values": "as above"}, {"step": "CH3C(O)CHC(CH2)O* → CH2C(O)CHC(CH2)O* + H*", "values": "as above"}, {"step": "CH2C(O)CHC(CH2)O* → CH2C(O)CHC(CH)O* + H*", "values": "as above"}, {"step": "CCHCH2CCCH2CHC* → CCHCH2CCCHCHC* + H*", "values": "as above"}, {"step": "CH2C(O)CHC(CH)O* → CH2C(O)CHC(C)O* + H*", "values": "as above"}, {"step": "CCHCH2CCCHCHC* → CCH2CHC* + CCHCHC*", "values": "as above"}, {"step": "CH2C(O)CHC(C)O* → CHC(O)CHC(C)O* + H*", "values": "as above"}, {"step": "CHC(O)CHC(C)O* → CC(O)CHC(C)O* + H*", "values": "as above"}, {"step": "CC(O)CHC(C)O* → CHC(C)O* + CCO*", "values": "as above"}, {"step": "CCH2CHC* → CCHCHC* + H*", "values": "as above"}, {"step": "CHC(C)O* → CCO* + CH*", "values": "as above"}, {"step": "CCHCHC* → CCHCC* + H*", "times": "2", "values": "as above"}, {"step": "CCO* → CO* + C*", "times": "2", "values": "as above"}, {"step": "CO* → CO(g)", "times": "2", "values": "as above"}, {"step": "CH* → C* + H*", "values": "as above"}, {"step": "2 H* → H2*, with no saddle by assumption", "times": "17/2", "values": "as above"}, {"step": "H2* → H2(g)", "times": "17/2", "values": "as above"}, {"step": "Rh* → Rh(s)", "values": "as above"}]}, "by_thermodynamics": {"about": "Each reactant's most favourable overall reaction by itself or with the film, whatever its rate, among the calculated solids and this network's gases, by rev-vdW-DF2's free energy at 300 °C.", "Rh(acac)(cod)": {"reaction": "Rh(acac)(cod)(g) → Rh(s) + 29/4 C(s) + CO2(g) + 19/4 CH4(g)", "electronic energy, and free energy at 200, 300 and 400 °C with each gas at 1 bar, in eV": {"rev-vdW-DF2": [-4.42, -7.87, -8.51, -9.13], "r²SCAN+rVV10": [-4.42, -7.87, -8.51, -9.14], "optB88-vdW": [-4.48, -7.93, -8.57, -9.19], "RPBE": [-4.36, -7.81, -8.45, -9.07]}, "agreement": "The functionals agree on the sign at 300 °C, where they differ by up to 0.12 eV, or 1% of its mean size."}, "N2H4": {"reaction": "N2H4(g) → 2 H2(g) + N2(g)", "electronic energy, and free energy at 200, 300 and 400 °C with each gas at 1 bar, in eV": {"rev-vdW-DF2": [-0.21, -1.88, -2.13, -2.38], "r²SCAN+rVV10": [-0.06, -1.73, -1.98, -2.23], "optB88-vdW": [-0.34, -2.0, -2.25, -2.51], "RPBE": [-0.4, -2.07, -2.32, -2.57]}, "agreement": "The functionals agree on the sign at 300 °C, where they differ by up to 0.34 eV, or 16% of its mean size."}}, "decomposition_in_the_gas": {"method": "Single points in Gaussian bases in our DFT code, on PBE0-D3(BJ) structures, for the single steps that a search with the learned potential OrbMol-v2 found likeliest. Saddles have transition-state theory's rates, and bonds that break without one a ceiling, from rejoining at every collision. The rates are for 10 Pa of the vapour in 100 Pa of N2, and are forward ones alone, so less is lost where the products rejoin. Surfaces, chains and routes of several steps aren't counted, and can be far faster. Against 5 measured rates of silanes' and aluminium alkyls' eliminations at high pressure, the rates were off by a mean factor of 18.1 in ωB97M-V, 19.8 in PBE0-D3(BJ) and 86.0 in r²SCAN-D4. As free-energy barriers, in ωB97M-V, 8 differences between them of over 0.2 eV (0.68 on average) were 29% off, and 100% had the right sign. So ωB97M-V missed our pass mark (tenfold, with differences under 50% off and 85% right in sign). No transition metal's rate was checked, nor the slowing at low pressure. These rates aren't in the simulation.", "Rh(acac)(cod)": {"fastest_at_400_°C": "Rh(acac)(cod) → Rh(CH3)(cod) + CH3C(O)CHCO", "doubts": ["A cyclic diene can pass its hydrogens to the metal and on to another ligand, or lose them as H2, in several steps, which the total lacks."], "log10 of a ceiling on the calculated channels' forward rate per second at 200, 300 and 400 °C": {"ωB97M-V": [-12.1, -6.2, -2.0], "PBE0-D3(BJ)": [-12.2, -6.2, -2.1], "r²SCAN-D4": [-12.0, -6.1, -1.9], "ωB97M(2)": [-13.1, -7.0, -2.7], "CCSD(T)": [-12.6, -6.6, -2.4]}}, "N2H4": {"fastest_at_400_°C": "N2H4 → 2 NH2", "doubts": ["The total lacks N2H4 → NHNH + H2, which has no rate but may be faster."], "log10 of a ceiling on the calculated channels' forward rate per second at 200, 300 and 400 °C": {"ωB97M-V": [-16.7, -11.6, -8.0], "PBE0-D3(BJ)": [-16.1, -11.1, -7.6], "r²SCAN-D4": [-13.5, -9.0, -5.9], "ωB97M(2)": [-16.8, -11.7, -8.1], "CCSD(T)": [-15.6, -10.7, -7.3]}}}}, "simulated_growth": {"about": "Simulated every 25 °C. Growth is the metal's atoms a nm² in the last cycle, and counts from 0.15. It's unlimited, as in chemical vapour deposition, if it's over 30 or if a dose of the precursor by itself still deposits over a quarter as much after 200 to 1,900 s of it, on the shared steps, which lack any traps or routes that this cycle's add. That deposit may then still be changing, by tenfold or more. What one reactant deposits otherwise is named at about that share, and etching is a net loss of the metal. Such rates assume an endless supply of gas. Self-limited growth needn't be saturated, since the cycle may clear the residues that stop a reactant by itself. A window is where growth is self-limited, the metal's share of the deposit is within 9 at.% of the film's, the precursor doesn't go on depositing with its residues, and no foreign solid is named. One is named only if it's favoured at the end of every dose (in unlimited growth, of the precursor's), among the elements and the incomplete set of compounds, nearly all binary, that were calculated. The face also has to hold over one atom a nm² of each of its foreign elements, even if only in whole ligands, so a solid may be favoured within a window too. Of several, the one that gains most for each of its atoms is named, though another may be more stable. Where the cycles swing, and no solid passes that test in all of them, one that passes it in over half of them is named. All four functionals put every checked deposition from a halide, a carbonyl or RuO4 too far uphill, by about half of its enthalpy's mean size, so a lack of growth, or etching, may be false even where they agree.", "doubt": "In the model all sites are alike, and each fragment and top has the best place that was found, so on this face every site can act as the step's edge, and the terraces have no paths of their own. As the precursor lands, a ligand already lets go of much of its hold on the metal, so its binding includes that, and its first barriers aren't those of the whole molecule. Whether a search finds such a form is partly chance, and can make similar precursors' binding differ by over 2 eV. The precursor's carbon has no sink in the model's main runs, so any that stays shuts the face, and limits the growth by assumption. A lack of deposition by the precursor alone, or a window's upper end, is therefore no sign that it's stable. In the other limit, if its carbon can also become graphite with no barrier, which may be too easy, the precursor alone first goes on depositing at 275 °C in rev-vdW-DF2. Only bare C atoms and chains become graphite, so any other fragments can jam the face, and delay that by over 100 K.", "rev-vdW-DF2": {"outcomes": {"50 to 275 °C": "no growth of Rh, with solid C favoured", "300 to 325 °C": "self-limited growth, with solid C favoured", "350 to 650 °C": "self-limited growth"}, "°C": [100, 150, 200, 250, 300, 350, 400], "Rh in a cycle": [0, 0, 0, 0.0059, 0.27, 1.3, 1.2], "Rh from the precursor alone, with no sink for its carbon": [0, 0, 0, 0, 0, 0, 0], "Rh from the precursor alone, if its residues can form solids, and its carbon graphite, with no barrier": [0, 0, 0, 0, 3.1, 3.8, 12], "C left in broken ligands by its first dose": [18, 17, 17, 17, 16, 16, 16], "at_275_°C_where_the_cycles_give_no_growth": {"left_on_each_nm2": {"CCHC*": 3.8, "N*": 1.4, "CCHCHC*": 0.73, "CCHCC*": 0.38}, "most_limiting_step": "CHC* → CH* + C*, in the dose and purge of N2H4. Its barrier on the bare face is 1.45 eV. Made ten times faster both ways, it raises the growth a few cycles later from 0.049 to 0.1, the most of 60 tried that pile up no residue. Over the last 20 of 200 more cycles the mean growth is 0.1 with that haste, and 0.049 without."}}, "r²SCAN+rVV10": {"outcomes": {"50 to 200 °C": "no growth of Rh, with solid C favoured", "225 to 300 °C": "no growth of Rh", "325 °C": "self-limited growth", "350 °C": "self-limited growth, with solid C favoured", "375 to 650 °C": "self-limited growth"}, "°C": [100, 150, 200, 250, 300, 350, 400], "Rh in a cycle": [0, 0, 0, 0, 0.021, 0.59, 1.1], "Rh from the precursor alone, with no sink for its carbon": [0, 0, 0, 0, 0, 0, 0], "Rh from the precursor alone, if its residues can form solids, and its carbon graphite, with no barrier": [0, 0.012, 0, 0, 0, 2.5, 5.1], "C left in broken ligands by its first dose": [18, 18, 16, 16, 16, 16, 16], "at_300_°C_where_the_cycles_give_no_growth": {"left_on_each_nm2": {"CCHC*": 2.8, "CCHCHC*": 1.9, "N*": 1.6, "C2*": 0.14}, "most_limiting_step": "CHC* → CH* + C*, in the dose and purge of N2H4. Its barrier on the bare face is 1.52 eV. Made ten times faster both ways, it raises the growth a few cycles later from 0.021 to 0.13, the most of 50 tried that pile up no residue. Over the last 20 of 200 more cycles the mean growth is 0.13 with that haste, and 0.021 without."}}, "optB88-vdW": {"outcomes": {"50 to 300 °C": "no growth of Rh, with solid C favoured", "325 °C": "self-limited growth, with solid C favoured", "350 to 650 °C": "self-limited growth"}, "°C": [100, 150, 200, 250, 300, 350, 400], "Rh in a cycle": [0, 0, 0, 0, 0.093, 1.1, 1.3], "Rh from the precursor alone, with no sink for its carbon": [0, 0, 0, 0, 0, 0, 0], "Rh from the precursor alone, if its residues can form solids, and its carbon graphite, with no barrier": [0, 0, 0, 0.66, 2.9, 4.4, 6.0], "C left in broken ligands by its first dose": [18, 18, 18, 17, 17, 17, 16], "at_300_°C_where_the_cycles_give_no_growth": {"left_on_each_nm2": {"CCHC*": 4.3, "N*": 1.0, "CCHCHC*": 0.44, "C*": 0.26}, "most_limiting_step": "CCHC* → CHC* + C*, in the dose and purge of N2H4. Its barrier on the bare face is 1.21 eV. Made ten times faster both ways, it raises the growth a few cycles later from 0.093 to 0.18, the most of 68 tried that pile up no residue. Over the last 20 of 200 more cycles the mean growth is 0.18 with that haste, and 0.093 without."}}, "RPBE": {"outcomes": {"50 to 150 °C": "no growth of Rh, with solid C favoured", "175 to 650 °C": "no growth of Rh"}, "°C": [100, 150, 200, 250, 300, 350, 400], "Rh in a cycle": [0, 0, 0, 0.012, 0.038, 0.1, 0.11], "Rh from the precursor alone, with no sink for its carbon": [0, 0, 0, 0, 0, 0, 0], "Rh from the precursor alone, if its residues can form solids, and its carbon graphite, with no barrier": [0, 0.0066, 0.0087, 0.011, 0.015, 0.019, 0.024], "C left in broken ligands by its first dose": [3.1, 1.9, 1.6, 1.1, 1.1, 1.1, 1.1], "at_400_°C_where_the_cycles_give_no_growth": {"left_on_each_nm2": {"N*": 0.23, "Rh*": 0.079}, "most_limiting_step": "Rh(acac)(cod)* → Rh(cyclo[CCH2CH2CHCHCH2CH2CH])(acac)* + H*, in the dose and purge of Rh(acac)(cod). Its barrier on the bare face is 0.28 eV. Made ten times faster both ways, it raises the growth a few cycles later from 0.11 to 0.21, the most of 57 tried that pile up no residue. Over the last 20 of 200 more cycles the mean growth is 0.21 with that haste, and 0.11 without."}}, "rev-vdW-DF2, if every adsorbate crowds every other": {"50 to 375 °C": "no growth of Rh, with solid C favoured", "400 to 650 °C": "self-limited growth"}}, "one_simulated_cycle": {"about": "Cycle 3 of rev-vdW-DF2's simulation at 375 °C, on each nm². Only the largest amounts are given.", "doses": [{"dose": "Rh(acac)(cod)", "gases_given_off_less_taken_up": {"H2(g)": 9.5, "CO(g)": 2.5, "Rh(acac)(cod)(g)": -1.2, "HCN(g)": 0.33, "N2(g)": 0.19}, "left_after_its_purge": {"CCHCC*": 2.5, "CCHC*": 1.3, "C*": 0.78, "CCHCHC*": 0.25, "N*": 0.18, "C2*": 0.17}}, {"dose": "N2H4", "gases_given_off_less_taken_up": {"H2(g)": 36000000, "N2H4(g)": -18000000, "N2(g)": 18000000, "NH3(g)": 510000, "HCN(g)": 13, "CH4(g)": 0.68, "NHNH(g)": 0.49}, "left_after_its_purge": {"C*": 2.4, "N*": 0.56, "CN*": 0.32}}]}, "simulated_window_up_to_400_°C": {"rev-vdW-DF2": "350 to 400 °C", "r²SCAN+rVV10": "325 and 375 to 400 °C", "optB88-vdW": "350 to 400 °C", "RPBE": "none", "agreement": "The functionals disagree on whether there is one.", "rev-vdW-DF2, if every adsorbate crowds every other": "400 °C", "what the precursor's own deposition leaves of each window if its carbon can also become graphite with no barrier": {"rev-vdW-DF2": "none", "r²SCAN+rVV10": "325 °C", "optB88-vdW": "none"}, "caveat": "Within rev-vdW-DF2's window, a long dose of the precursor by itself favours solid C. It might go on decomposing on that solid, which the model can't show, so a real window may end far lower.", "solids_within_a_cycle": "At 375 °C rev-vdW-DF2 favours solid C after Rh(acac)(cod), by 0.79 eV an atom. The model keeps such atoms on top, for another dose to remove, so a real film may be less pure, or that solid.", "self-limited growth, without the window's other conditions": {"rev-vdW-DF2": "300 to 400 °C", "r²SCAN+rVV10": "325 to 400 °C", "optB88-vdW": "325 to 400 °C", "RPBE": "none"}}}